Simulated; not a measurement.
{"formula": "HfZr6Ti2", "space_group": "P6/mmm", "property": "Bader charges", "method": {"name": "r²SCAN, with Bader's analysis of the density", "program": "our DFT code", "known_error": "In our tests on over 100 crystals, our DFT code's and VASP's mean charges of an element differed by 0.01 e in the median, and by about 0.3 e at most, in perchlorates, where our DFT code's match a calculation with all the electrons."}, "notes": ["A Bader charge is not an oxidation state: in a salt it's usually smaller, and in an alloy it also counts how the atoms share the space.", "Our own script averages the atoms' charges, and gives any maximum of the density on a bond between two like atoms of a non-metal or metalloid to those atoms.", "Electrons between the atoms, as in an electride, count as an atom's unless the density has a maximum there.", "The values leave out spin–orbit coupling."], "values": {"mean_charges_e": {"Hf": 0.31, "Zr": -0.28, "Ti": 0.68}, "mean_basin_volumes_Å3": {"Hf": 21.0, "Zr": 23.4, "Ti": 15.6}}, "structure": {"cell": {"a": 8.537, "c": 3.056}, "sites": [["Hf", "1a", 0, 0, 0], ["Zr", "6k", 0.3367, 0, 0.5], ["Ti", "2c", "1/3", "2/3", 0]], "relaxed_in": "r²SCAN", "starting_structure": "a calculated one from the Alexandria database"}, "ground_state": {"method": "r²SCAN", "program": "our DFT code", "energy_above_hull_meV_per_atom": 52, "magnetic_order": "none"}, "run_times": {"this_property": ["Our DFT code, r²SCAN single point with Bader charges (9 atoms, 576 k-points): 35 s on 4 vCPUs (AMD EPYC)."]}}